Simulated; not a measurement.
{"title": "SiH₂Cl* → SiHCl* + H*, at two neighbouring rebonded atoms at a step's foot (Si–SiH₂Cl and Si–Cl) on Si(001)-2×1 with rebonded SB steps", "sort": "decomposition of an adsorbed fragment", "process": "epitaxy on Si from the vapour, or its doping, pretreatment or contamination", "equation": "SiH₂Cl* → SiHCl* + H*", "surface": "Si(001)-2×1 with rebonded SB steps: a strip of the top layer, three dimers long, that repeats every eight surface spacings. The steps cross its dimer rows, and the lower terrace's first atoms are bonded to their edges. It is clean but for the reacting site. The site is two neighbouring rebonded atoms at a step's foot (Si and Si), of which the first bears SiH₂Cl and the second Cl. In the equation, * marks a group on the surface.", "series": [{"series": "decomposition of an adsorbed fragment, as the face changes (reaction: SiH₂Cl* → SiHCl* + H*; crystal: Si; cover of the other sites: none; other atom's group: Cl)", "what_changes": "the face", "here": "(001)-2×1 with rebonded SB steps, at two neighbouring rebonded atoms at a step's foot (Si–SiH₂Cl and Si–Cl)"}, {"series": "decomposition of an adsorbed fragment, as the reaction changes (crystal: Si; face: (001)-2×1 with rebonded SB steps; cover of the other sites: none; site: two neighbouring rebonded atoms at a step's foot; other atom's group: Cl)", "what_changes": "the reaction", "here": "SiH₂Cl* → SiHCl* + H*, at two neighbouring rebonded atoms at a step's foot (Si–SiH₂Cl and Si–Cl)"}], "method": {"slab": "The slab has 7 atomic layers, and was built at the bulk's r²SCAN+rVV10 lattice constants. Its lowest two layers are held, as is the underside's ending of H. The top's reconstruction and cover were chosen, and weren't tested against others. For this record DFT relaxed all but the 128 held atoms of the slab's 273 (Si₂₀₅H₆₆Cl₂), in a periodic cell of 15.37 by 30.75 Å at 90° (4.73 nm²) that is 25 Å high.", "dft": "Plane-wave PAW DFT in our DFT code, with a cutoff of 510 eV (around which the plane waves fade out), the single k-point (0.25, 0.25), Gaussian smearing of 0.02 eV and a dipole correction. Structures were converged on r²SCAN+rVV10's own forces, to 0.03 eV/Å unless a doubt says otherwise, by our optimiser, in which a learned potential only chooses the next point. Each energy is then a single point with a search for lower electronic states, magnetic ones included. The values in HSE06-D3(BJ), rev-vdW-DF2 and RPBE are such single points on r²SCAN+rVV10's structures, and not those methods' own minima or saddles. RPBE has no dispersion term, so can put a state that dispersion binds, as it does a large adsorbed molecule, far too high.", "search": "Paths were searched with the potential PET-MAD (PET-MAD-S 1.6, learned from r²SCAN without spin), with D3(BJ) added. From 5 choices of reacting atoms it relaxed 98 poses with the bonds half made, tried to climb from 7 of them to saddles, and drove the bonds from 10 other starts, and found 9 paths, repeats included. The choices were of these sorts: the group's H moves to a surface Si atom that is two bonds from its site, and its Si atom bonds to a surface Si atom that is bonded to its site; the group's H moves to a surface Si atom that is two bonds from its site, and its Si atom bonds to a surface Si atom that is two bonds from its site; the group's H moves to a surface Si atom that is three or more bonds from its site, and its Si atom bonds to a surface Si atom that is bonded to its site; the group's H moves to a surface Si atom that is three or more bonds from its site, and its Si atom bonds to a surface Si atom that is two bonds from its site. 2 of the lowest paths were then tried in DFT. The record gives one that runs downhill from the gas if there is one, and otherwise the lowest, preferring those without side reactions. Each saddle has a negative curvature in DFT, and was followed down on both sides. A lower path, or another reaction altogether, may exist.", "zero_point_terms": "They are harmonic, from the vibrations of 14 atoms at and around the reacting bonds, with all the others held. Each is for r²SCAN+rVV10's own states, and needn't suit a method whose value is between others."}, "known_errors": ["This sort of step missed our check against measurements. Against a barrier that we estimated from the measured lifetime of SiH₃ on Si(001) and an assumed prefactor, with zero-point terms added and the lowest of our mechanisms, r²SCAN+rVV10 was 0.34 eV too low (36% of its size). On the same structures the error was 0.34 eV (37%) in HSE06-D3(BJ), 0.53 eV (56%) in rev-vdW-DF2, 0.40 eV (43%) in RPBE.", "In 94 random steps of this kind, a second search with two to four times the tries found a path more than 0.1 eV lower, or one with no barrier, in 6, where barriers averaged 1.0 eV. Six slower ones hadn't ended, and neither search can find a mechanism that wasn't among its routes.", "On our structures, mostly of non-metals, VASP's single points repeated 133 of r²SCAN+rVV10's barriers to 0.008 eV on average (1% of their mean size), and 159 reaction energies to 0.012 eV (1%). A finer k-mesh moved such values by under 0.01 eV on average (under 1%), and by 0.17 eV at most.", "Energies are electronic ones, extrapolated to no smearing, with no zero-point, thermal or entropy terms and no spin–orbit coupling. They hold for this slab and coverage, and the slab's size wasn't varied for this case."], "doubts": ["Some of these results are doubtful; see the notes after them."], "reacting_bonds": {"site_and_mechanism": "the group's H moves to a surface Si atom that is two bonds from its site, and its Si atom bonds to a surface Si atom that is bonded to its site", "bonds_to_form": ["H272–Si22", "Si270–Si27"], "bonds_to_break": ["Si270–H272"], "bonds_free_to_break_or_stay": ["Si23–Si27"]}, "outcome": "Two saddles were found on the path.", "values": [{"quantity": "barrier", "definition": "The energy of saddle 1 less that of the surface before the step. It's the path's largest rise from a minimum to a later saddle. In RPBE, another of the path's saddles or minima gives a larger value, which is the one given.", "eV": {"r²SCAN+rVV10": 0.72, "HSE06-D3(BJ)": 0.79, "rev-vdW-DF2": 0.66, "RPBE": 0.67}, "agreement": "The slab's 3 methods with dispersion span 0.13 eV, or 18% of r²SCAN+rVV10's value.", "zero_point_term_to_add_eV": {"r²SCAN+rVV10": -0.1}}, {"quantity": "reverse barrier", "definition": "The energy of saddle 1 less that of the path's end. It's the largest such rise on the way back from the path's end. In RPBE, another of the path's saddles or minima gives a larger value, which is the one given.", "eV": {"r²SCAN+rVV10": 1.4, "HSE06-D3(BJ)": 1.51, "rev-vdW-DF2": 1.22, "RPBE": 1.05}, "agreement": "The slab's 3 methods with dispersion span 0.29 eV, or 21% of r²SCAN+rVV10's value.", "zero_point_term_to_add_eV": {"r²SCAN+rVV10": -0.11}}, {"quantity": "reaction energy", "definition": "The energy of the path's end less that of the surface before the step. It's negative where the step releases energy. The product is the minimum in which this path ends, and may not be the lowest.", "eV": {"r²SCAN+rVV10": -0.68, "HSE06-D3(BJ)": -0.72, "rev-vdW-DF2": -0.56, "RPBE": -0.37}, "agreement": "The slab's 3 methods with dispersion agree on the sign, and span 0.16 eV, or 24% of r²SCAN+rVV10's value. RPBE, without dispersion, has the same sign as r²SCAN+rVV10.", "zero_point_term_to_add_eV": {"r²SCAN+rVV10": 0.0}}, {"quantity": "reaction energy to the lowest product found", "definition": "The same equation's energy, to the lowest product of a separate search over sites and conformers, which a learned potential proposed and DFT relaxed. No path to that product was calculated. This case's series take this value. Its route or site, before it relaxed: the group's H moves to a surface Si atom that is two bonds from its site, and its Si atom bonds to a surface Si atom that is two bonds from its site. In it Si3 is bonded to H272, Si4, Si27 and Si31; Si22 is bonded to Si54, Si270, Si53 and Si26; Si270 is bonded to H273, Cl271, Si23 and Si22; H272 is bonded to Si3.", "eV": {"r²SCAN+rVV10": -0.89, "HSE06-D3(BJ)": -0.83, "rev-vdW-DF2": -0.74, "RPBE": -0.85}, "agreement": "The slab's 3 methods with dispersion agree on the sign, and span 0.15 eV, or 17% of r²SCAN+rVV10's value. RPBE, without dispersion, has the same sign as r²SCAN+rVV10."}], "rate_constants": {"about": "log₁₀ of rates in s⁻¹ over one saddle at one site, by harmonic transition-state theory. Each takes its method's energies, and r²SCAN+rVV10's quantum vibrations of the atoms that the zero-point terms cover, with those under 50 cm⁻¹ raised to that. The spread is that of the methods with dispersion. It isn't the whole error, since tunnelling, other paths, anharmonic motion and the other atoms' entropy are left out. None is given where a barrier is too low for the theory, or from a molecule that the method binds by under 3kT. They haven't been checked against measurements, and aren't rates of growth or etching.", "tables": [{"of": "From the surface before the step over saddle 1. In RPBE another saddle or minimum gives a larger rise, so there the step is probably slower.", "rates": [{"celsius": 400, "log10_per_second": {"r²SCAN+rVV10": 8.1, "HSE06-D3(BJ)": 7.6, "rev-vdW-DF2": 8.6, "RPBE": 8.8}, "spread_in_decades": 1.0}, {"celsius": 600, "log10_per_second": {"r²SCAN+rVV10": 9.2, "HSE06-D3(BJ)": 8.8, "rev-vdW-DF2": 9.6, "RPBE": 9.8}, "spread_in_decades": 0.8}, {"celsius": 800, "log10_per_second": {"r²SCAN+rVV10": 9.9, "HSE06-D3(BJ)": 9.6, "rev-vdW-DF2": 10.2, "RPBE": 10.4}, "spread_in_decades": 0.6}, {"celsius": 1000, "log10_per_second": {"r²SCAN+rVV10": 10.4, "HSE06-D3(BJ)": 10.2, "rev-vdW-DF2": 10.7, "RPBE": 10.8}, "spread_in_decades": 0.5}]}, {"of": "Backwards from the path's end over saddle 1. In RPBE another saddle or minimum gives a larger rise, so there the step is probably slower.", "rates": [{"celsius": 400, "log10_per_second": {"r²SCAN+rVV10": 3.8, "HSE06-D3(BJ)": 3.0, "rev-vdW-DF2": 5.2, "RPBE": 6.9}, "spread_in_decades": 2.2}, {"celsius": 600, "log10_per_second": {"r²SCAN+rVV10": 6.1, "HSE06-D3(BJ)": 5.5, "rev-vdW-DF2": 7.2, "RPBE": 8.5}, "spread_in_decades": 1.7}, {"celsius": 800, "log10_per_second": {"r²SCAN+rVV10": 7.6, "HSE06-D3(BJ)": 7.1, "rev-vdW-DF2": 8.4, "RPBE": 9.5}, "spread_in_decades": 1.3}, {"celsius": 1000, "log10_per_second": {"r²SCAN+rVV10": 8.6, "HSE06-D3(BJ)": 8.2, "rev-vdW-DF2": 9.3, "RPBE": 10.2}, "spread_in_decades": 1.1}]}]}, "notes": ["Where two minima follow each other on the path, the saddle between them wasn't located. They can differ in conformation or in bonding.", "HSE06-D3(BJ)'s values are less sure, since the program warned of the surface before the step, saddle 1, saddle 2 and the path's end (dispersion reference change).", "rev-vdW-DF2's values are less sure, since the program warned of the surface before the step, saddle 1 and saddle 2 (unconfirmed state).", "In rev-vdW-DF2 the atoms' moments differ much from r²SCAN+rVV10's in the surface before the step, saddle 1, saddle 2 and the path's end.", "RPBE's values are less sure, since the program warned of the surface before the step, saddle 1 and saddle 2 (unconfirmed state)."], "states": {"about": "All of these are r²SCAN+rVV10's, unless a key names another method. An atom's number is its place in the cell, and a bonded neighbour is any atom within about 1.3 times the sum of the covalent radii, which at a saddle can be a mere contact. Energies count from the surface before the step, with any arriving gas far away. An imaginary wavenumber is from DFT's curvature along a direction that the optimiser's model gave, so its size is a lower limit. Stiff vibrations are the harmonic ones above 1300 cm⁻¹, of the atoms around the reacting bonds alone. Bader's charges are left out where their basins were doubtful, and on a slab with covalent bonds between like atoms, where their signs can mislead. Löwdin's are on another scale, and are too positive by the electrons that their orbitals miss, as their mean shows. Atoms' moments are Hirshfeld's. A slab's gap and edges are those of the whole thin slab at its k-points, surface states and underside included, so they aren't the material's own. Those points omit Γ, so they can overstate even the slab's gap, and serve only to compare states. The dipole is the whole cell's, and is positive where its positive end is on top.", "in_order": [{"state": "the surface before the step", "is": "a minimum", "energy_eV": 0.0, "lengths_Å": {"H272–Si22": 3.7, "Si270–Si27": 3.98, "Si270–H272": 1.48, "Si23–Si27": 2.5}, "stiff_vibrations_per_cm": [2200, 2221], "bonded_neighbours_Å": {"Si22": "Si53 2.37, Si54 2.38, Si26 2.48", "Si23": "Si270 2.34, Si55 2.39, Si54 2.39, Si27 2.50", "Si27": "Si59 2.34, Si58 2.35, Si3 2.43, Si23 2.50", "Si270": "H273 1.48, H272 1.48, Cl271 2.06, Si23 2.34", "H272": "Si270 1.48"}, "loewdin_charges_e": {"Si22": 0.04, "Si23": 0.01, "Si27": 0.05, "Si270": 0.64, "H272": -0.07, "mean of all atoms": 0.04}, "moments_muB": {"cell": 0.0, "Si21": -0.56, "Si22": 0.55, "Si1": 0.37, "Si2": -0.36}, "gap_eV": {"r²SCAN+rVV10": 0.42, "HSE06-D3(BJ)": 0.7}, "band_edges_from_the_vacuum_eV": {"r²SCAN+rVV10": {"highest_filled": -5.09, "lowest_empty": -4.68}, "HSE06-D3(BJ)": {"highest_filled": -5.2, "lowest_empty": -4.5}}, "dipole_e_Å": -0.43}, {"state": "the path's start", "is": "a minimum", "energy_eV": 0.0, "lengths_Å": {"H272–Si22": 3.71, "Si270–Si27": 3.98, "Si270–H272": 1.48, "Si23–Si27": 2.5}}, {"state": "saddle 1", "is": "a saddle", "energy_eV": 0.72, "lengths_Å": {"H272–Si22": 1.62, "Si270–Si27": 4.06, "Si270–H272": 2.02, "Si23–Si27": 2.49}, "angles_deg": {"Si270–H272–Si22": 131, "H272–Si270–Si27": 90, "Si23–Si27–Si270": 31}, "imaginary_wavenumber_per_cm": 760, "stiff_vibrations_per_cm": [1360, 2153], "bonded_neighbours_Å": {"Si22": "H272 1.62, Si54 2.38, Si53 2.42, Si26 2.49", "Si23": "Si270 2.32, Si54 2.40, Si55 2.42, Si27 2.49", "Si27": "Si59 2.34, Si58 2.35, Si3 2.43, Si23 2.49", "Si270": "H273 1.49, Cl271 2.06, Si23 2.32", "H272": "Si22 1.62"}, "loewdin_charges_e": {"Si22": 0.14, "Si23": 0.01, "Si27": 0.05, "Si270": 0.53, "H272": -0.06, "mean of all atoms": 0.04}, "moments_muB": {"cell": 0.0, "Si21": -0.56, "Si2": -0.38, "Si1": 0.37, "Si5": -0.36}, "gap_eV": {"r²SCAN+rVV10": 0.3, "HSE06-D3(BJ)": 0.61}, "dipole_e_Å": -0.44}, {"state": "intermediate 1", "is": "a minimum", "lengths_Å": {"H272–Si22": 1.49, "Si270–Si27": 3.94, "Si270–H272": 3.92, "Si23–Si27": 2.49}}, {"state": "intermediate 2", "is": "a minimum", "energy_eV": 0.32, "lengths_Å": {"H272–Si22": 1.49, "Si270–Si27": 3.89, "Si270–H272": 3.86, "Si23–Si27": 2.48}}, {"state": "saddle 2", "is": "a saddle", "energy_eV": 0.59, "lengths_Å": {"H272–Si22": 1.49, "Si270–Si27": 2.88, "Si270–H272": 3.67, "Si23–Si27": 2.5}, "angles_deg": {"Si270–H272–Si22": 94, "H272–Si270–Si27": 101, "Si23–Si27–Si270": 50}, "imaginary_wavenumber_per_cm": 153, "stiff_vibrations_per_cm": [2148, 2164], "bonded_neighbours_Å": {"Si22": "H272 1.49, Si53 2.38, Si54 2.39, Si26 2.49", "Si23": "Si270 2.28, Si55 2.37, Si54 2.38, Si27 2.50", "Si27": "Si58 2.35, Si3 2.38, Si59 2.42, Si23 2.50, Si270 2.88", "Si270": "H273 1.49, Cl271 2.06, Si23 2.28, Si27 2.88", "H272": "Si22 1.49"}, "loewdin_charges_e": {"Si22": 0.17, "Si23": 0.04, "Si27": 0.01, "Si270": 0.48, "H272": -0.04, "mean of all atoms": 0.04}, "moments_muB": {"cell": 0.0, "Si21": -0.58, "Si270": 0.43, "Si2": -0.4, "Si1": 0.37}, "gap_eV": {"r²SCAN+rVV10": 0.37, "HSE06-D3(BJ)": 0.66}, "dipole_e_Å": -0.39}, {"state": "the path's end", "is": "a minimum", "energy_eV": -0.68, "lengths_Å": {"H272–Si22": 1.49, "Si270–Si27": 2.34, "Si270–H272": 4.05, "Si23–Si27": 3.77}, "stiff_vibrations_per_cm": [2163, 2168], "bonded_neighbours_Å": {"Si22": "H272 1.49, Si53 2.38, Si54 2.40, Si26 2.50", "Si23": "Si270 2.32, Si54 2.34, Si55 2.34", "Si27": "Si270 2.34, Si59 2.36, Si3 2.36, Si58 2.37", "Si270": "H273 1.49, Cl271 2.07, Si23 2.32, Si27 2.34", "H272": "Si22 1.49"}, "loewdin_charges_e": {"Si22": 0.18, "Si23": 0.0, "Si27": 0.03, "Si270": 0.5, "H272": -0.04, "mean of all atoms": 0.04}, "moments_muB": {"cell": 0.0, "Si21": -0.59, "Si23": 0.57, "Si2": -0.38, "Si1": 0.36}, "gap_eV": {"r²SCAN+rVV10": 0.39, "HSE06-D3(BJ)": 0.67}, "dipole_e_Å": -0.46}]}, "structures": {"about": "Positions in Å of the reacting groups and the atoms that hold them, with the vacuum along +z. The slab is periodic in its plane, so two bonded atoms may be printed a cell apart. The minima and saddles are r²SCAN+rVV10's.", "the path's start": "Si3 8.36 15.02 14.91; Si22 3.84 10.58 13.69; Si23 7.71 10.60 13.73; Si26 3.80 13.06 13.57; Si27 7.75 13.09 13.58; Si53 1.92 9.80 12.54; Si54 5.78 9.84 12.53; Si55 9.59 9.80 12.49; Si58 5.78 13.45 12.34; Si59 9.61 13.36 12.18; Si270 7.64 9.90 15.97; Cl271 8.48 11.37 17.15; H272 6.23 9.76 16.40; H273 8.36 8.63 16.21", "saddle 1": "Si3 8.35 15.02 14.94; Si22 3.91 10.58 13.72; Si23 7.63 10.63 13.73; Si26 3.82 13.06 13.57; Si27 7.74 13.11 13.57; Si53 1.93 9.78 12.58; Si54 5.77 9.87 12.41; Si55 9.56 9.78 12.54; Si58 5.78 13.47 12.33; Si59 9.61 13.36 12.18; Si270 6.54 9.80 15.60; Cl271 7.21 10.21 17.50; H272 4.61 10.21 15.13; H273 6.31 8.33 15.49", "saddle 2": "Si3 8.63 15.00 14.47; Si22 3.82 10.57 13.73; Si23 7.74 10.50 13.66; Si26 3.78 13.05 13.57; Si27 7.66 13.00 13.62; Si53 1.92 9.81 12.52; Si54 5.75 9.84 12.52; Si55 9.67 9.78 12.50; Si58 5.74 13.44 12.34; Si59 9.61 13.39 12.23; Si270 7.25 11.17 15.79; Cl271 8.85 11.83 16.90; H272 3.81 10.07 15.14; H273 6.35 10.44 16.73", "the path's end": "Si3 8.35 15.34 15.10; Si22 3.82 10.53 13.72; Si23 7.67 9.74 13.78; Si26 3.78 13.03 13.58; Si27 7.71 13.51 13.75; Si53 1.90 9.80 12.51; Si54 5.72 9.73 12.49; Si55 9.62 9.69 12.48; Si58 5.77 13.47 12.40; Si59 9.56 13.37 12.28; Si270 7.52 11.63 15.13; Cl271 8.96 11.74 16.61; H272 3.80 10.04 15.13; H273 6.20 11.65 15.81"}, "notes_on_the_results": {"doubts": ["In at least one state a bare dimer is flat, with opposed spins, where the clean face's are buckled. The values may include that change, whose sign depends on the method.", "The program warned of the electronic state or energy of the lowest product (unconfirmed state).", "The program warned of the lowest product in HSE06-D3(BJ) (dispersion reference change).", "The program warned of the electronic state or energy of the path's start (unconfirmed state).", "The relaxation of intermediate 1 ran out of steps, with a largest force of 0.17 eV/Å.", "The single point of intermediate 2 has a force of 0.10 eV/Å, where the run that made its structure had 0.03.", "The program warned of the electronic state or energy of intermediate 2 (changed order, unconfirmed state)."]}, "run_times": ["relaxations with the learned potential PET-MAD and D3(BJ) (273 atoms): 85 s on 8 vCPUs (Intel Xeon).", "r²SCAN+rVV10 relaxation in our DFT code, with the learned potential PET-MAD choosing the steps, 5 runs (273 atoms): 509 to 1,522 s each on 16 vCPUs (AMD EPYC).", "a run of our DFT code that needed more memory, 44 runs (273 atoms): 204 to 1,952 s each on 16 vCPUs (AMD EPYC, Intel Xeon).", "r²SCAN+rVV10 single point in our DFT code, with a search for lower electronic states, 24 runs (273 atoms): 829 to 2,881 s each on 32 vCPUs (AMD EPYC, Intel Xeon).", "r²SCAN+rVV10 relaxation in our DFT code, with the learned potential PET-MAD choosing the steps, 14 runs (273 atoms): 581 to 4,934 s each on 32 vCPUs (AMD EPYC, Intel Xeon).", "search for the step's paths with the learned potential PET-MAD and D3(BJ) (273 atoms): 6,846 s on 16 vCPUs (Intel Xeon).", "r²SCAN+rVV10 search for saddles and their ends in our DFT code, with the learned potential PET-MAD choosing the steps (273 atoms): 12,924 s on 32 vCPUs (Intel Xeon).", "rev-vdW-DF2 single point in our DFT code, with a search for lower electronic states, 2 runs (273 atoms): 924 to 1,048 s each on 32 vCPUs (Intel Xeon).", "RPBE single point in our DFT code, with a search for lower electronic states, 2 runs (273 atoms): 1,448 to 2,052 s each on 16 vCPUs (AMD EPYC, Intel Xeon).", "HSE06-D3(BJ) single point in our DFT code, with a search for lower electronic states (273 atoms): 78 s on one H200.", "rev-vdW-DF2 single points on 3 structures in our DFT code, with a search for lower electronic states (273 atoms): 2,274 s on 32 vCPUs (Intel Xeon).", "RPBE single points on 3 structures in our DFT code, with a search for lower electronic states (273 atoms): 5,631 s on 16 vCPUs (AMD EPYC).", "HSE06-D3(BJ) single points on 3 structures in our DFT code, with a search for lower electronic states (273 atoms): 221 s on one H200.", "r²SCAN+rVV10 force constants by finite differences in our DFT code, 2 runs (273 atoms): 15,532 to 17,511 s each on 16 vCPUs (AMD EPYC).", "r²SCAN+rVV10 force constants by finite differences in our DFT code, 2 runs (273 atoms): 9,957 to 49,501 s each on 32 vCPUs (AMD EPYC, Intel Xeon).", "search for the lowest product with the learned potential PET-MAD and D3(BJ) (273 atoms): 1,251 s on 16 vCPUs (AMD EPYC).", "HSE06-D3(BJ) single point in our DFT code, with a search for lower electronic states (273 atoms): 71 s on one H100."]}